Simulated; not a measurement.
{"formula": "CuCr(PO4)2", "space_group": "P2_1/m", "property": "refractive index and optical absorption", "method": {"name": "r²SCAN+U by independent particles, moved to HSE06's gap, without excitons, local fields, phonons or spin–orbit coupling", "program": "dft"}, "notes": ["Those differ slightly, which adds to the error of any difference between the runs, and can by itself fail a check.", "HSE06 can hold up moments and open a false gap in a compound that is really a metal, as many with one d electron or a mixed valence are.", "The remaining notes are on the crystal's structure and ground state.", "r²SCAN binds monovalent Cu in oxides too weakly against divalent Cu and the metal, by about 0.1 eV for each Cu atom in our test against measurement. So it makes Cu₂O unstable against CuO and Cu, though the real one is stable.", "r²SCAN+U can choose the wrong magnetic order, or give one to a crystal that really has none."], "caution": "Some of these results are doubtful; see the notes after them.", "structure": {"cell": {"a": 4.685, "b": 5.635, "c": 9.642, "beta": 90.91}, "sites": [["Cu", "2e", 0.0656, 0.25, 0.2275], ["Cr", "2e", 0.4437, 0.25, 0.7292], ["P", "2e", 0.6113, 0.25, 0.4119], ["P", "2e", 0.881, 0.25, 0.9124], ["O", "2e", 0.197, 0.25, 0.8846], ["O", "2e", 0.2903, 0.25, 0.3916], ["O", "2e", 0.68, 0.25, 0.5664], ["O", "2e", 0.8244, 0.25, 0.0656], ["O", "4f", 0.2815, 0.5409, 0.1641], ["O", "4f", 0.2413, 0.5353, 0.6618]], "relaxed_in": "r²SCAN+U (U = 1 eV on Cr)", "starting_structure": "a calculated one from the Alexandria database"}, "values": {"refractive_index_at_589_nm": null, "onset_of_direct_absorption_at_1_per_μm_eV": null}, "ground_state": {"method": "r²SCAN+U", "program": "dft", "energy_above_hull_meV_per_atom": 53, "magnetic_order": "antiferromagnetic"}, "notes_on_the_results": {"notes": ["The unshifted direct gap is under 0.15 eV. The dipoles grow as one over that gap, and a shift doesn't shrink them, so the absorption near the edge can be far too high. So none of the figures in these notes is given as a value.", "Optical spectrum by independent particles, in the DFT code with r²SCAN+U, without excitons, local fields, phonons or spin–orbit coupling. Every transition is moved up by 0.52 eV, which makes the least direct gap 0.65 eV, as in HSE06. That is also its band gap.", "The transition across r²SCAN+U's least direct gap is weak: its Kane energy 2|p|²/m is 0.08 eV, as a mean over polarisations. That is summed over the 2 transitions within about 0.03 eV of the lowest. No transition at that point up to 3.0 eV higher has a mean Kane energy of 1 eV. But absorption is strong just above that gap, from transitions at other k-points, so this one doesn't describe the edge, which is given no Kane energy.", "Averaged over polarisations, absorption reaches 1 per μm (10⁴ cm⁻¹) at 0.65 eV, which is at the band gap of 0.65 eV, and 10 per μm at 0.65 eV. At 589 nm (2.10 eV) it is 21 per μm.", "The polarisations' onsets lie close together: their spread, from where one reaches 1 per μm to where all do, is 0.05 eV.", "Up to 8 eV, the mean ε₂ has peaks of 14 at 0.8 eV, 4.0 at 1.7 eV, 1.5 at 4.5 eV and 2.1 at 5.8 eV.", "With the ions held, the mean permittivity is 11.36 in the static limit, for a long-wave index of 3.37 and a birefringence of 1.185. At 589 nm the mean refractive index is 1.53 (1.07 along b, 1.50 at 10° from a and 1.94 at 11° from c), with a birefringence of 0.870. That photon's energy lies above the direct gap, so the index there is the real part of a complex one, and can change fast with the wavelength. The mean index doesn't rise from 656 nm to 486, where it is 1.80 and 1.64, so it has no Abbe number.", "Sunlight (AM1.5G) offers 61.1 mA/cm² above the band gap of 0.65 eV, of which a film 500 nm thick on a mirror, with no reflection at its front, absorbs 61.1. With only the radiative loss of a perfect absorber with that gap, the film's efficiency would be 21.1%.", "The shift exceeds the gap that it corrects, so the strength of the absorption near the edge is uncertain. In a magnet one shift for all transitions is crude, and those within an ion's own shell, which colour many such crystals, are missing.", "The remaining notes are on the crystal's structure and ground state.", "The crystal's relaxation moved far from the starting structure.", "The crystal has moments on Cu, which has no U, and in our tests on such compounds so narrow a gap in r²SCAN+U was typically a seventh of HSE06's."], "on_the_method": {"known_error": "Our tests don't cover a spectrum that fails its checks."}}, "run_times": {"this_property": ["HSE06 single point with band energies, 3 runs (48 atoms, 18 k-points, spin-polarised): from 2.4 min (bands at 11 k-points) to 4.3 min (bands at 15 k-points) on 32 vCPUs (AMD EPYC), summing to 10 min.", "PBEsol+U single point, 6 runs (48 atoms, 9 k-points, spin-polarised): 18 to 32 s each on 4 vCPUs (AMD EPYC), summing to 2.5 min.", "PBEsol+U search for the lowest filling of the orbitals (48 atoms, 9 k-points, spin-polarised, light settings): 70 s on 4 vCPUs (AMD EPYC).", "HSE06 single point with band energies (48 atoms, 18 k-points, bands at 11 k-points, spin-polarised): 17 min on 32 vCPUs (AMD EPYC).", "r²SCAN+U single point with independent-particle optics, 2 runs (48 atoms, 160 k-points, spin-polarised): 4.5 min (1 k-point for the optics, 74 empty bands) and 2.1 h (141 empty bands) on 16 vCPUs (AMD EPYC).", "Together these used 50 vCPU-hours."]}}